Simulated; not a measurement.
{"formula": "AgIn3Bi2", "space_group": "Cmcm", "property": "orbital make-up of the electronic states", "method": {"name": "r²SCAN+rVV10, with Löwdin's projections of the states", "program": "our DFT code", "known_error": "In our tests on 61 crystals, our DFT code and VASP agreed within 0.05 eV on a centre and 1 point on a share nine times in ten, but another choice of orbitals often changes a share by 10 to 60% of itself, and typically moves a centre by 0.1 eV, or by 0.3 for an early metal's d and 0.7 for a metal's p."}, "notes": ["Our DFT code projects the states on free atoms' orbitals, made orthogonal by Löwdin's method, and our own script averages over energy, so counts and shares are approximate.", "A shell's centre is the mean energy of the middle 80% of its filled states, over all its element's atoms, and its marks are the means around their 10% and 90% points. Its count includes its share of the bonds, so a formally empty shell has one too.", "Energies are from the Fermi level, and states are counted down to −12 eV, or −17 for In 5s, In 5p, Bi 6s and Bi 6p. A shell may have gaps between its marks, so its centre is a mean and needn't be a level. Weight in a distant band can pull a mark far out, and the centre too.", "Densities of states are of both spins, and are converged to about 5%, except beside narrow peaks and in dips. Those at the Fermi level are averaged over about 0.1 eV, so beside a steep edge they take in its tail.", "The rest of the states lies in shells that aren't named, such as most elements' outer s, or in no orbital, as between the atoms. Most metals' empty p shells aren't projected on, so their neighbours' counts and shares take in part of that weight.", "These states are calculated without spin–orbit coupling, which would split Bi 6p and In 5p."], "structure": {"cell": {"a": 16.337, "b": 5.578, "c": 7.135}, "sites": [["Ag", "4c", 0, 0.2284, 0.25], ["In", "4c", 0, 0.7169, 0.25], ["In", "8g", 0.182, 0.492, 0.25], ["Bi", "8e", 0.1377, 0, 0]], "relaxed_in": "r²SCAN+rVV10", "starting_structure": "a calculated one from the Alexandria database"}, "values": {"filled_shells": {"Ag 4d": {"electrons_per_atom": 9.8, "centre_eV": -5.07, "lower_mark_eV": -5.7, "upper_mark_eV": -4.3}, "In 5s": {"electrons_per_atom": 1.5, "centre_eV": -4.68, "lower_mark_eV": -7.5, "upper_mark_eV": -1.1}, "In 5p": {"electrons_per_atom": 1.7, "centre_eV": null, "lower_mark_eV": null, "upper_mark_eV": -0.8}, "Bi 6s": {"electrons_per_atom": 1.8, "centre_eV": -10.76, "lower_mark_eV": -12.2, "upper_mark_eV": -4.3}, "Bi 6p": {"electrons_per_atom": 3.1, "centre_eV": -2.98, "lower_mark_eV": -6.6, "upper_mark_eV": -0.6}}, "states_at_the_fermi_level_per_eV_per_atom": 0.36, "mean_states_per_eV_per_atom_in_ranges_from_the_fermi_level": {"−1.5 to 0 eV": 0.43, "−0.3 to 0 eV": 0.36, "0 to 0.3 eV": 0.41, "0 to 1.5 eV": 0.47}, "shares_at_the_fermi_level_percent": {"Bi 6p": 42, "In 5p": 31, "In 5s": 17, "Bi 6s": 3, "Ag 4d": 2, "the rest": 6}, "states_at_the_fermi_level_per_eV_per_atom_of_its_element": {"Ag 4d": 0.05, "In 5s": 0.12, "In 5p": 0.22, "Bi 6s": 0.031, "Bi 6p": 0.44}}, "ground_state": {"method": "r²SCAN+rVV10", "program": "our DFT code", "energy_above_hull_meV_per_atom": 132, "magnetic_order": "none"}, "notes_on_the_results": {"notes": ["Part of In 5p lies far down, among the s bands, which pull its lower mark down to −10.5 eV, and can pull its centre too, which comes out at −3.75 eV, so neither is given as a value.", "Within 1.5 eV of the Fermi level the density of states, per eV and atom and averaged over about 0.1 eV, is highest (0.58) at −1.45 eV. Within 1.5 eV of the Fermi level it is lowest (0.35) at −0.10 eV."]}, "run_times": {"this_property": ["Our DFT code, r²SCAN+rVV10 single point with density of states (12 atoms, 245 k-points, 1,521-point k-mesh for the density of states): 30 s on 16 vCPUs (AMD EPYC)."]}}